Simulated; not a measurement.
{"formula": "Cu2B2SeS3", "space_group": "C2", "property": "point defect", "of": {"defect": "Cu vacancy"}, "method": {"name": "DD-RSH-CAM supercell at one k-point, with the atoms held where r²SCAN left them after a search in PBEsol, and corrected for its size", "program": "VASP 6.6.1, with our DFT code for the band gap and the permittivities, and pydefect 0.10.1 for the correction", "known_error": "This sort of defect wasn't checked systematically, but donors' levels deeper than 0.1 eV were 0.4 eV from measured ones on average, and anion vacancies' 0.2 eV."}, "notes": ["Charges from +1 to −1 were calculated, in a supercell of 64 atoms whose images lie 10.2 Å apart. There, at one mean-value k-point, away from Γ, VASP relaxed six defect structures with PBEsol, and then, with r²SCAN, the best at each charge that the defect held. A relaxation stops, often at its first step in the second functional, once it is predicted to gain under 4 meV more in the first or 8 meV in the second, and that gain is counted. One that runs out of steps may have up to 50 meV left. The size correction (after Kumagai and Oba) uses a static permittivity of 9.2 to 9.5 by axis.", "A shallow level's depth isn't the hybrid's own, since the model takes its mass and permittivity from the study in r²SCAN.", "The remaining notes are on the crystal's structure and ground state.", "r²SCAN puts Cu's and Ag's filled d levels too high, so such a compound's gap is typically 0.6 to 1.1 eV too narrow, and can close."], "caution": "Some of these results are doubtful; see the notes after them.", "structure": {"cell": {"a": 10.436, "b": 5.014, "c": 5.116, "beta": 118.37}, "sites": [["Cu", "4c", 0.1335, 0, 0.8728], ["B", "4c", 0.1283, 0.5226, 0.3879], ["Se", "2a", 0, 0.3104, 0], ["S", "2b", 0, 0.7168, 0.5], ["S", "4c", 0.2499, 0.7674, 0.3059]], "relaxed_in": "r²SCAN", "starting_structure": "a calculated one from the Open Quantum Materials Database"}, "values": {"host_band_gap_eV": 2.89, "stable_charges": [0, -1], "transition_levels": [{"charges": "0/-1", "above_valence_band_eV": 0.09, "below_conduction_band_eV": 2.8, "kind": "shallow acceptor"}]}, "ground_state": {"method": "r²SCAN", "program": "our DFT code", "energy_above_hull_meV_per_atom": 21, "magnetic_order": "none"}, "notes_on_the_results": {"notes": ["VASP then ran DD-RSH-CAM on two of the defect's structures and on the perfect cell, with the atoms held. Those are the states that were stable in r²SCAN or might become so, and the hybrid hasn't tested any other charge. The valence-band top is the perfect cell's highest level, moved by r²SCAN's step from its k-point to the true top, and the gap of 2.9 eV is DD-RSH-CAM's by our DFT code. DD-RSH-CAM's share of exact exchange falls from 100% at short range to 12% at long range, which is the inverse of the crystal's electronic permittivity, and is half way between at 0.3 Å. In our tests DD-RSH-CAM gives Cu₂O its measured gap, but makes those of CuCl, CuBr and CuI 0.5 to 0.8 eV too wide.", "As the Fermi level rises through the gap, the defect's charge goes from 0 to −1. (0/−1) is shallow: no deeper state of its hole was found, and a hydrogen-like model with a calculated band mass of 0.57 free-electron masses binds it by roughly 0.089 eV. No positive state was found to be stable in the gap.", "Counting from the valence-band top, the study from r²SCAN's energies, in HSE06's gap of 2.6 eV, has (0/−1) shallow, about 0.089 eV from the valence-band top by a hydrogen-like model.", "At a charge of −1, its 3 nearest S (at first 2.25 to 2.28 Å away) move about 0.05 Å inwards, and its nearest Se (at first 2.38 Å away) moves about 0.15 Å inwards.", "In DD-RSH-CAM some of the charge is in a band at a charge of 0, so that state is left out.", "These further numbers aren't settled. A state at a charge of 0 isn't counted, since some of the charge is in a band. If it is counted, then by DD-RSH-CAM's own states, at 0 and −1, (0/−1) lies 0.17 eV above the valence-band top. The energy of so spread a hole depends on the cell. At its one k-point, the perfect crystal's highest filled level lies 0.21 eV below the valence-band top, and the hole gains up to 0.23 eV by exchange with itself."]}, "run_times": {"this_property": ["Our DFT code, r²SCAN DFPT permittivity and Born charges with their ground state (8 atoms, 128 k-points, further k-points of its own for the field's response): 28 s on 4 vCPUs (AMD EPYC 9R45).", "Our DFT code, RPA@r²SCAN dielectric matrix at one q-point with its ground state (8 atoms, 6 k-points, 1,057 empty bands, 150 eV screening cutoff): 28 s on 16 vCPUs (AMD EPYC).", "Our DFT code, DD-RSH-CAM single point (8 atoms, 75 k-points): 41 s on 16 vCPUs (AMD EPYC).", "Our DFT code, DD-RSH-CAM's screened stand-in single point with band energies (8 atoms, 75 k-points, bands at 3 k-points): 59 s on 16 vCPUs (AMD EPYC).", "Our DFT code, r²SCAN single point (8 atoms, 75 k-points): 9 s on 4 vCPUs (AMD EPYC).", "Our DFT code, HSE06 single point with band energies (8 atoms, 75 k-points, bands at 3 k-points): 45 s on 16 vCPUs (AMD EPYC).", "Our DFT code, r²SCAN single point with band energies (8 atoms, 180 k-points, bands at 4 k-points): 15 s on 4 vCPUs (AMD EPYC).", "Our DFT code, r²SCAN DFPT Γ-point phonons, permittivity and Born charges with their ground state (8 atoms, 128 k-points, further k-points of its own for the field's response): 28 s on 16 vCPUs (AMD EPYC).", "pydefect, finite-size charge corrections, 6 runs: 3 s each on 4 vCPUs (AMD EPYC), summing to 18 s.", "Its runs, timed or not, include those on the perfect crystal, and the semilocal search for the defect's structures."]}}